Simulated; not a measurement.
{"formula": "NaSr4B3N6", "space_group": "Im-3m", "property": "lattice thermal conductivity", "of": {"temperature_K": 300}, "method": {"name": "the phonons' Boltzmann equation with three-phonon, four-phonon and isotope scattering, and wave-like tunnelling between branches, on forces from r²SCAN", "program": "The DFT code, phono3py 4.13 and FourPhonon 1.3, with our own scripts for the force constants", "known_error": "In our test of r²SCAN near 300 K on 44 crystals that are bonded in three dimensions, it lay typically 13% above single crystals' measured values and 50% above polycrystals', and one in ten was off by a factor of 2."}, "notes": ["The conductivity is a mean over directions, for the perfect lattice as it is at 0 K, whether or not that survives to this temperature.", "The force constants were fitted to the forces in 44 randomly displaced supercells, with Born charges found by perturbation theory with r²SCAN.", "The strongest bonds set the cubic forces' share, which says little of a loosely held atom.", "The carriers' medians are weighted by the heat that each mode carries, and that of the free path needn't be the product of the other two. These medians follow whichever modes still carry the heat, so more scattering can raise them.", "Branches are counted from the lowest at each wavevector.", "The phonons' mesh has 729 wavevectors, and a listed mode's share of the heat is that of all its equivalent wavevectors together. The modes nearest Γ also stand for the longer waves that the mesh misses, so their shares, and those of the lowest frequencies, depend on the mesh.", "Tunnelling between branches is in the conductivity, and is left out of the shares of the heat and of the medians.", "Wavevectors q are in the reciprocal axes of the conventional cell.", "The remaining notes are on the crystal's structure and ground state.", "The gap in r²SCAN is typically 20 to 30% too narrow, by our tests."], "values": {"conductivity_W_per_m_K": 3.8, "isotopically_pure_conductivity_W_per_m_K": 3.9, "conductivity_in_100_nm_grains_W_per_m_K": 3.0, "frequency_below_which_heat_is_carried_in_100_nm_grains_cm-1": {"50%": 77, "90%": 171}, "percent_of_heat_by_the_lowest_three_branches_in_100_nm_grains": 62, "lattice_thermal_diffusivity_mm2_per_s": 1.9, "isochoric_heat_capacity_MJ_per_m3_K": 2.02, "heat_carriers": {"median_free_path_nm": 14, "median_speed_km_per_s": 2.9, "median_lifetime_ps": 5.4, "percent_of_heat_capacity_that_carries_half_the_heat": 1.7}, "frequency_below_which_heat_is_carried_cm-1": {"50%": 69, "90%": 159}, "percent_of_heat_by_frequency_cm-1": {"0 to 25": 5, "25 to 50": 24, "50 to 75": 28, "75 to 100": 17, "100 to 125": 6, "125 to 150": 7, "150 to 175": 6, "175 to 200": 1, "200 to 225": 1, "over 225": 5}, "percent_of_heat_by_branch": {"1": 18, "2": 25, "3": 26, "4": 1, "5": 7, "6": 1, "7 to 42": 22}, "modes_that_carry_the_most_heat": [{"branch": 3, "at": "q = (1/9, 1/9, 0)", "equivalent_wavevectors": 12, "frequency_cm-1": 41, "speed_km_per_s": 5.7, "lifetime_ps": 16, "percent_of_heat": 8.1}, {"branch": 2, "at": "q = (1/9, 1/9, 0)", "equivalent_wavevectors": 12, "frequency_cm-1": 27, "speed_km_per_s": 3.9, "lifetime_ps": 29, "percent_of_heat": 7.1}, {"branch": 1, "at": "q = (1/9, 1/9, 0)", "equivalent_wavevectors": 12, "frequency_cm-1": 21, "speed_km_per_s": 2.9, "lifetime_ps": 37, "percent_of_heat": 5.0}, {"branch": 3, "at": "q = (2/9, 1/9, 1/9)", "equivalent_wavevectors": 24, "frequency_cm-1": 69, "speed_km_per_s": 5.4, "lifetime_ps": 6.7, "percent_of_heat": 4.7}, {"branch": 2, "at": "q = (1/3, 2/9, 1/9)", "equivalent_wavevectors": 48, "frequency_cm-1": 65, "speed_km_per_s": 3.4, "lifetime_ps": 7.3, "percent_of_heat": 3.5}, {"branch": 3, "at": "q = (2/9, 0, 0)", "equivalent_wavevectors": 6, "frequency_cm-1": 62, "speed_km_per_s": 6.1, "lifetime_ps": 12, "percent_of_heat": 3.1}, {"branch": 2, "at": "q = (2/9, 1/9, 1/9)", "equivalent_wavevectors": 24, "frequency_cm-1": 42, "speed_km_per_s": 3.5, "lifetime_ps": 9.9, "percent_of_heat": 2.8}, {"branch": 5, "at": "q = (1/3, 1/9, 0)", "equivalent_wavevectors": 24, "frequency_cm-1": 93, "speed_km_per_s": 5.4, "lifetime_ps": 3.8, "percent_of_heat": 2.3}], "heat_capacity_weighted_anharmonic_linewidth_percent_of_frequency": 3.6, "cubic_forces_at_classical_thermal_displacements_percent_of_harmonic": 17, "four_phonon_percent_of_heat_carrying_phonons_scattering": 12, "tunnelling_percent_of_conductivity": 8}, "structure": {"cell": {"a": 7.536}, "sites": [["Na", "2a", 0, 0, 0], ["Sr", "8c", 0.25, 0.25, 0.25], ["B", "6b", 0, 0.5, 0.5], ["N", "12e", 0.3222, 0, 0]], "relaxed_in": "r²SCAN", "starting_structure": "a measured one from the Crystallography Open Database"}, "ground_state": {"method": "r²SCAN", "program": "dft", "energy_above_hull_meV_per_atom": 0, "magnetic_order": "none"}, "notes_on_the_results": {"notes": ["The conductivity would be 15% higher without four-phonon scattering, and 1% higher in the relaxation-time approximation.", "Our own correction for the longest sound waves, which phono3py's mesh samples poorly, gives 10% of the conductivity.", "The grains' walls are taken to scatter every phonon. The conductivity in grains includes 0.30 W/(m K) of tunnelling, which was calculated again with the walls' scattering added to the modes' widths.", "Tunnelling isn't calculated again for the mean values without four-phonon scattering and with one isotope of each element, but is held at 0.30 W/(m K).", "By the fitted force constants, the lowest optical mode at Γ is 79 cm⁻¹, with 100% of its kinetic energy on Sr; and the lowest mode of the waves that double the cell, at H, is 45 cm⁻¹, with 84% of its kinetic energy on Sr and 16% on N. A mode can be low because its atoms are heavy, so these shares needn't show which atom is held most loosely.", "A separate calculation of its harmonic spectrum, by frozen waves, found no imaginary mode at its own wavevectors."]}, "run_times": {"this_property": ["Drawing of randomly displaced supercells: 1 s on 4 vCPUs (AMD EPYC).", "r²SCAN single point, 48 runs: from 7 s (42 atoms, 4 k-points) to 64 s (70 atoms, 9 k-points) on 4 vCPUs, summing to 17 min.", "r²SCAN DFPT permittivity and Born charges with their ground state (14 atoms, 4×4×4 k-mesh, further k-points of its own for the field's response): 19 s on 4 vCPUs (Intel Xeon 6975P-C).", "phono3py and FourPhonon, phonon Boltzmann transport with three-phonon scattering and randomly sampled four-phonon processes, after a fit of force constants to given forces (14 atoms, 729 three-phonon q-points): 6.5 min on 16 vCPUs (AMD EPYC).", "Together these used 2.9 vCPU-hours."]}}